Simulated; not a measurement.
{"formula": "PbZrO3", "space_group": "Pbam", "property": "Seebeck coefficient against doping and temperature", "of": {"carriers": "electrons"}, "method": {"name": "Boltzmann equation at a constant relaxation time, on r²SCAN's bands with spin–orbit coupling", "program": "The DFT code and BoltzTraP2 26.3.1", "known_error": "In our only tests with gaps over 1 eV in r²SCAN, on three oxides and TiCoSb, whose gaps reach 2.2 eV, it fell short of all 14 measured coefficients, typically by a third. Our checks add no k-points between the lines that a note describes, so a value can occasionally be off by several times what they show, above all where many bands cross near an edge, as in a supercell."}, "notes": ["Each mass is that of one parabolic band with as many electrons and the same conductivity or Seebeck coefficient.", "The values without an axis are for grains of all orientations side by side.", "While one sign of carrier conducts, the coefficient depends on how the relaxation time changes with energy, and not on its length. The second set of values has scattering in proportion to the density of states, which in doped crystals missed measurements by more, nearly always falling short, and sometimes had the wrong sign.", "Doping only moves the Fermi level in the static crystal's bands, which is crude at 10²¹ per cm³. Phonon drag and polarons are left out, and whether the crystal can be so doped or so heated isn't calculated.", "The remaining notes are on the crystal's structure and ground state.", "The gap in r²SCAN is typically 20 to 30% too narrow, by our tests.", "With spin–orbit coupling a gap in r²SCAN is usually too narrow, so it needn't be nearer the real one than the gap without."], "caution": "The crystal's structure or ground state is in some doubt; see the notes after the results.", "structure": {"cell": {"a": 5.915, "b": 11.827, "c": 8.219}, "sites": [["Pb", "4g", 0.2032, 0.1298, 0], ["Pb", "4h", 0.1942, 0.1237, 0.5], ["Zr", "8i", 0.2398, 0.376, 0.2504], ["O", "4e", 0, 0, 0.2966], ["O", "4f", 0, 0.5, 0.2691], ["O", "4g", 0.1987, 0.9036, 0], ["O", "4h", 0.2235, 0.8446, 0.5], ["O", "8i", 0.0326, 0.2383, 0.2201]], "relaxed_in": "r²SCAN", "starting_structure": "a measured one from the Crystallography Open Database"}, "values": {"net_doping_per_cm3": [1e+18, 1e+19, 1e+20, 1e+21], "seebeck_coefficient_microvolt_per_K": {"300 K": [-391, -202, -67, -21], "600 K": [-492, -298, -138, -47], "900 K": [-566, -370, -195, -74]}, "seebeck_coefficient_with_scattering_by_density_of_states_microvolt_per_K": {"300 K": [-342, -157, -30, 10], "600 K": [-428, -233, -65, 15], "900 K": [-482, -285, -104, 11]}, "seebeck_coefficient_by_axis_microvolt_per_K": {"a": {"300 K": [-390, -200, -67, -8], "600 K": [-494, -301, -146, -47], "900 K": [-575, -379, -207, -89]}, "b": {"300 K": [-392, -203, -69, -28], "600 K": [-495, -301, -143, -55], "900 K": [-572, -377, -203, -79]}, "c": {"300 K": [-392, -202, -67, -23], "600 K": [-490, -296, -132, -41], "900 K": [-558, -362, -185, -61]}}, "conductivity_over_relaxation_time_1e18_per_ohm_m_s": {"300 K": [0.064, 0.63, 5.6, 37], "600 K": [0.059, 0.58, 5.3, 34], "900 K": [0.052, 0.52, 4.8, 30]}, "conductivity_over_relaxation_time_by_axis_1e18_per_ohm_m_s": {"a": {"300 K": [0.04, 0.39, 3.4, 26], "600 K": [0.037, 0.36, 3.3, 24], "900 K": [0.033, 0.33, 3.1, 22]}, "b": {"300 K": [0.056, 0.55, 5.0, 38], "600 K": [0.052, 0.52, 4.8, 35], "900 K": [0.047, 0.47, 4.4, 30]}, "c": {"300 K": [0.095, 0.93, 8.4, 47], "600 K": [0.087, 0.86, 7.8, 43], "900 K": [0.075, 0.75, 6.8, 37]}}, "fermi_level_above_the_conduction_band_bottom_eV": {"300 K": [-0.05, 0.02, 0.16, 0.45], "600 K": [-0.16, -0.04, 0.13, 0.43], "900 K": [-0.3, -0.12, 0.09, 0.4]}, "conductivity_mass_in_electron_masses": {"300 K": [0.44, 0.45, 0.5, 0.76], "600 K": [0.48, 0.49, 0.53, 0.83], "900 K": [0.54, 0.55, 0.59, 0.95]}, "seebeck_mass_in_electron_masses": {"300 K": [0.45, 0.45, 0.5, 0.71], "600 K": [0.5, 0.5, 0.59, 0.8], "900 K": [0.59, 0.59, 0.66, 0.85]}, "highest_power_factor_over_relaxation_time_1e10_W_per_m_K2_s": {"300 K": 4.9, "600 K": 13, "900 K": 22}, "doping_at_that_power_factor_per_cm3": {"300 K": 4e+20, "600 K": 4e+20, "900 K": 4e+20}, "seebeck_coefficient_at_that_power_factor_microvolt_per_K": {"300 K": -50, "600 K": -90, "900 K": -125}, "with_a_coefficient_of_at_least_100_microvolt_per_K": {"highest_power_factor_over_relaxation_time_1e10_W_per_m_K2_s": {"300 K": 2.9, "600 K": 13}, "doping_at_that_power_factor_per_cm3": {"300 K": 3e+19, "600 K": 3e+20}, "seebeck_coefficient_at_that_power_factor_microvolt_per_K": {"300 K": -132, "600 K": -100}}, "gap_of_these_bands_eV": 2.96}, "ground_state": {"method": "r²SCAN", "program": "dft", "energy_above_hull_meV_per_atom": 34, "magnetic_order": "none"}, "notes_on_the_results": {"notes": ["The bands have a gap of 2.96 eV, against a gap of 3.26 eV without spin–orbit coupling.", "Within 0.3 eV of their bottom, the conduction bands have minima at Γ (one valley) and at the zone-boundary point k = (0.5, 0, 0) (one valley, shared by 2 bands, 0.24 eV higher). Here k is in the reciprocal axes of the conventional cell. Valleys with a barrier of under 15 meV between them count as one. Where two bands cross, the interpolation can make the crossing look like a valley.", "The sums count the calculated bands' states within 1.2 eV of the band edges, with BoltzTraP2's limit on the Fermi function's argument (fd._FD_XMAX) set to 60. For the second set, our script finds the mean squared velocity at each energy in bins of 0.005 meV, on up to eight randomly shifted k-meshes.", "BoltzTraP2 interpolated the bands from 459 k-points that symmetry leaves distinct, and misses further points near the edges by about 1 meV. The crystal's lattice planes lie up to 11.8 Å apart, so each k-point near a band edge was put on a line of 16 across the zone, at right angles to those planes. As a check, the sums were repeated with lines of half as many, and with a Fourier series that is smoother from one line to the next, each time with other random shifts. That changes the given tables of Seebeck coefficients and conductivities by 2% or less, with a coefficient's size taken as at least 86 μV/K and at most 500.", "The highest power factor is sought among the dopings of 10¹⁷ to 10²¹ per cm³ that give the coefficient the carriers' own sign, and leave the Fermi level within 0.5 eV of the gap. At 300 and 600 K its coefficient is under 100 μV/K in size, so the carriers' own conduction of heat would leave a poor thermoelectric.", "The remaining notes are on the crystal's structure and ground state.", "The ground state's band edges weren't searched for again with spin–orbit coupling, so its gap with that may be too wide."]}, "run_times": {"this_property": ["r²SCAN+SOC single point with band energies, 7 runs (40 atoms, 16 k-points): from 4.8 min (bands at 24 k-points) to 57 min (bands at 90 k-points) on 16 vCPUs, summing to 3.6 h.", "BoltzTraP2, band interpolation and Boltzmann transport, 3 runs (40 atoms, 27 bands): from 18 s (248 irreducible k-points) to 20 s (459 irreducible k-points) on 4 vCPUs (AMD EPYC), summing to 57 s.", "BoltzTraP2, band interpolation and search for valleys (40 atoms, 27 bands, 104 irreducible k-points): 2 s on 4 vCPUs (Intel Xeon).", "Together these used 57 vCPU-hours."]}}